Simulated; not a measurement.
{"formula": "Mg3Rh3CuZn2", "space_group": "P-62m", "property": "Bader charges", "method": {"name": "r²SCAN, with Bader's analysis of the density", "program": "our DFT code", "known_error": "In our tests on over 100 crystals, our DFT code's and VASP's mean charges of an element differed by 0.01 e in the median, and by about 0.3 e at most, in perchlorates, where our DFT code's match a calculation with all the electrons."}, "notes": ["A Bader charge is not an oxidation state: in a salt it's usually smaller, and in an alloy it also counts how the atoms share the space.", "Our own script averages the atoms' charges, and gives any maximum of the density on a bond between two like atoms of a non-metal or metalloid to those atoms.", "Electrons between the atoms, as in an electride, count as an atom's unless the density has a maximum there."], "structure": {"cell": {"a": 7.12, "c": 2.953}, "sites": [["Mg", "3f", 0.2853, 0, 0], ["Rh", "3g", 0.6258, 0, 0.5], ["Cu", "1b", 0, 0, 0.5], ["Zn", "2c", "1/3", "2/3", 0]], "relaxed_in": "r²SCAN", "starting_structure": "a calculated one from the Alexandria database"}, "values": {"mean_charges_e": {"Mg": 1.58, "Rh": -1.22, "Cu": -0.95, "Zn": -0.07}, "mean_basin_volumes_Å3": {"Mg": 5.3, "Rh": 22.5, "Cu": 17.8, "Zn": 14.2}}, "ground_state": {"method": "r²SCAN", "program": "our DFT code", "energy_above_hull_meV_per_atom": 78, "magnetic_order": "none"}, "run_times": {"this_property": ["Our DFT code, r²SCAN single point with Bader charges (9 atoms, 833 k-points): 35 s on 4 vCPUs (Intel Xeon)."]}}